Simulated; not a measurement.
{"formula": "NiAl2O4", "space_group": "Imma", "property": "a calculation that gave no result", "of": {"calculation": "a core-hole calculation", "settings": {"element": "Ni", "functional": "hse06"}}, "method": {"name": "a core-hole calculation in HSE06, for the crystal as relaxed in r²SCAN+U (U = 2.4 eV on Ni)", "program": "dft"}, "notes": ["The remaining notes are on the crystal's structure and ground state.", "In our tests on oxides of divalent Mn or Ni, the gap in r²SCAN with a U was mostly too narrow, by up to 1.8 eV.", "r²SCAN+U can choose the wrong magnetic order, or give one to a crystal that really has none."], "caution": "The crystal's structure or ground state is in some doubt; see the notes after the results.", "structure": {"cell": {"a": 5.693, "b": 5.859, "c": 7.938}, "sites": [["Ni", "4e", 0, 0.25, 0.634], ["Al", "4a", 0, 0, 0], ["Al", "4c", 0.25, 0.25, 0.25], ["O", "8h", 0, 0.0357, 0.2382], ["O", "8i", 0.2213, 0.25, 0.0096]], "relaxed_in": "r²SCAN+U (U = 2.4 eV on Ni)", "starting_structure": "a calculated one from the Materials Project"}, "ground_state": {"method": "r²SCAN+U", "program": "dft", "energy_above_hull_meV_per_atom": 61, "magnetic_order": "antiferromagnetic"}, "notes_on_the_results": {"notes": ["The electrons did not reach self-consistency.", "The remaining notes are on the crystal's structure and ground state.", "The crystal's relaxation began in space group Fd-3m with 14 atoms in the primitive cell, and didn't keep that symmetry.", "The crystal lies 61 meV per atom above another structure of this formula, one from OQMD in space group P4_122."]}, "run_times": {"this_calculation": ["HSE06 single point (28 atoms, 16 k-points, spin-polarised): 2.6 min on 16 vCPUs (AMD EPYC).", "PBEsol+U DFPT permittivity and Born charges with their ground state (28 atoms, 72 k-points, spin-polarised): 5.0 min on 16 vCPUs (AMD EPYC).", "pydefect, image-charge correction: 1 s on 4 vCPUs (Intel Xeon).", "HSE06 ΔSCF core-level binding energy from a ground state and a core-hole run, with its SCF unconverged (112 atoms, 4 k-points, spin-polarised): 26 min on 32 vCPUs (AMD EPYC).", "Together these used 16 vCPU-hours."]}}